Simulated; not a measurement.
{"formula": "Ba8Pt3Ag2", "space_group": "C2/m", "property": "Bader charges", "method": {"name": "r²SCAN, with Bader's analysis of the density", "program": "our DFT code", "known_error": "In our tests on over 100 crystals, our DFT code's and VASP's mean charges of an element differed by 0.01 e in the median, and by about 0.3 e at most, in perchlorates, where our DFT code's match a calculation with all the electrons."}, "notes": ["Sites are numbered by element in the order of the structure's list, and are given only where an element's atoms differ by 0.05 e or more.", "A Bader charge is not an oxidation state: in a salt it's usually smaller, and in an alloy it also counts how the atoms share the space.", "Our own script averages the atoms' charges, and gives any maximum of the density on a bond between two like atoms of a non-metal or metalloid to those atoms.", "Electrons between the atoms, as in an electride, count as an atom's unless the density has a maximum there.", "The values leave out spin–orbit coupling."], "structure": {"cell": {"a": 15.328, "b": 9.285, "c": 7.952, "beta": 90.19}, "sites": [["Ba", "4i", 0.1099, 0, 0.3305], ["Ba", "4i", 0.3856, 0, 0.6478], ["Ba", "8j", 0.1155, 0.239, 0.829], ["Pt", "2a", 0, 0, 0], ["Pt", "4h", 0, 0.2529, 0.5], ["Ag", "4i", 0.2567, 0, 0.0001]], "relaxed_in": "r²SCAN", "starting_structure": "a calculated one from the Alexandria database"}, "values": {"mean_charges_e": {"Ba": 1.01, "Pt": -1.77, "Ag": -1.36}, "charges_of_unlike_sites_e": {"Ba1": 1.05, "Ba2": 0.92, "Ba3": 1.03, "Pt1": -1.67, "Pt2": -1.83}, "mean_basin_volumes_Å3": {"Ba": 40.4, "Pt": 45.1, "Ag": 53.1}, "electrons_outside_the_atoms_per_formula_unit": 0.04}, "ground_state": {"method": "r²SCAN", "program": "our DFT code", "energy_above_hull_meV_per_atom": 44, "magnetic_order": "none"}, "notes_on_the_results": {"notes": ["The density has maxima away from the nuclei, whose 0.04 electrons per formula unit belong to no atom."]}, "run_times": {"this_property": ["Our DFT code, r²SCAN single point with Bader charges (13 atoms, 160 k-points): 12 s on 16 vCPUs (AMD EPYC)."]}}